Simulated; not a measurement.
{"property": "core-level binding energies and their shifts (XPS)", "surface": "bare RuAl(110)", "species": "aniline (aniline), adsorbed whole. 4 of its C are each bonded to 1 Ru of the surface; its N is bonded to 1 Ru of the surface.", "structure_from": "r²SCAN+rVV10 in our DFT code relaxed it, after a search with a learned potential. It's the lowest structure found in which the adsorbate stays whole, and its reactions, which may lead lower, weren't searched for. In that functional it lies at -2.38 eV from the clean slab and the free adsorbate.", "series": ["Core levels after adsorption of ammonia and the primary amines, RNH2, on bare RuAl(110), changing the group R", "Core levels after adsorption of aniline on bare silicides and aluminides, changing the compound"], "slab": "The slab was cut from the bulk crystal, with 4 atomic layers. The lowest 2 are held at the bulk's places. Here its cell has 32 Ru, 32 Al, N, 6 C and 7 H in all, on 1.00 nm², which makes 1.00 of the added species per nm².", "definition": "A binding energy is the energy that takes one electron out of that atom's core shell, with the other electrons relaxed and the nuclei held, as in the main line of an X-ray photoelectron spectrum (XPS). It counts from the Fermi level. For a shift from a gas, the clean face's work function is added. A shift is this line less the other, so that a positive one is a higher binding energy. Its initial-state part is the change in the depth of the shell's Kohn–Sham level without a hole, and its final-state part is the rest, which is negative where the hole is better screened. Satellites, multiplets and vibrations are left out.", "method": "Plane-wave PAW DFT in VASP 6.6.1, in r²SCAN, RPBE and PBEsol, all on that one structure, with a cutoff of 450 eV, real-space projectors, Gaussian smearing of 0.15 eV, a Γ-centred 3×3 mesh, and the Coulomb kernel cut off across the vacuum. The PAW files are Ru, Al_GW, N_GW, C and H. Each energy is the difference of two self-consistent total energies, with and without the hole (ΔSCF). The hole is spherical and has no spin, and the rest of the core is frozen. The runs have no spin. The electron goes to the Fermi level. Our own classical correction, for a charge and its mirror image with the calculated dipole, takes out the repulsion of the hole's periodic images. Charges are Bader's, from critic2, and count the hole's own. They're only a rough guide to a shift, since a hole makes its atom's basin swell, and the border between two atoms of one element moves easily. So a species' gain of Bader electrons overstates what the hole draws from the slab, most of all where its atom is bonded to the surface. A bond here is a distance within about 0.4 Å of the sum of two covalent radii.", "scale": "The calculation gives only differences, so each functional is made to match one measured line of each element, which no shift depends on: N 1s at 405.52 eV in NH3 gas (as given by Jana and Herbert, 2023); C 1s at 290.84 eV in CH4 gas (as given by Wang and Chong, 2025); Ru 3d5/2 at 280 eV from the Fermi level in ruthenium (as given by the X-Ray Data Booklet); Al 2p3/2 at 72.7 eV from the Fermi level in aluminium (as given by Preobrajenski et al., 2021).", "known_errors": "Our lab check was on faces of metals, clean and with atoms or small molecules. r²SCAN missed 19 measured shifts of the substrate's own top atoms by 0.07 eV on average, or 20% of their mean size (RPBE by 0.06 eV and PBEsol by 0.06 eV), and by 0.1 at most, and had the right sign in 15 of the 15 of 0.2 eV or more. It missed 34 binding energies by 0.20 eV on average, or 0.05% (RPBE by 0.26 eV and PBEsol by 0.27 eV), and by 0.7 at most. In a change of those from one species or surface to another it missed by 0.29 eV, or 23% of the changes' mean size. That met our own marks. It had no case like this one, with such a species on this sort of substrate, so these values' errors may be larger. The scale of Ru and Al is set in a metallic crystal, and carries over to other materials less well. On such scales r²SCAN's binding energies of gases were off from measurements by -0.1 to +0.1 eV for Sn, -1.2 to -0.3 eV for Ti, -1.1 to -0.3 eV for Cr, +0.3 to +0.4 eV for Fe and +0.2 to +0.9 eV for Co (at most 0.3%), and no other element was tested. A distance between such a line and another element's has that error too, and shifts between like compounds should be surer. On the molecules by which we chose the PAW files, r²SCAN's shifts differed on average from those of all-electron PySCF, whose whole core relaxes, by 0.04 eV for N (1%; 8 molecules; 0.02 eV in the final-state part alone), 0.05 eV for C (1%; 10 molecules; 0.03 eV in the final-state part alone), 0.34 eV for Ru (5%; 3 molecules; 0.07 eV in the final-state part alone) and 0.15 eV for Al (6%; 6 molecules; 0.09 eV in the final-state part alone). In tests on Al, Cu or Ru, a line moved by 0.02 eV on average and 0.07 at most with the holes twice as far apart, at the same coverage (6 holes, in PBEsol); by 0.01 eV on average and 0.02 at most with a finer k-mesh (6 holes, in PBEsol); by 0.04 eV on average and 0.14 at most with a cutoff of 600 eV and exact projectors (6 holes, in r²SCAN). At the top of a tall species the holes' distance moved one by 0.11 eV. No thicker slab of a metal was tested. No shift of a surface species from a free molecule was checked against measurements, and such a one also has the error of the face's vacuum level. The lines are for this coverage, and include the field of the species in the other cells. In three PBEsol tests outside metals, a quarter of the coverage moved a line by 0.14 to 0.37 eV, or 14 to 27% of the species' change to the vacuum level. A line also depends on its structure: bonds 0.02 Å shorter moved one molecule's Hf 4f by 0.22 eV.", "substrate": {"about": "Its own lines are of a hole in a supercell of 128 atoms of the bulk crystal, at the slab's calculated lattice. The scales' crystals have lattices of their own, so even a pure metal's line can differ a little from the one that sets its scale.", "binding_energy_eV": {"Ru 3d5/2": {"r²SCAN": 278.67, "RPBE": 278.71, "PBEsol": 278.68}, "Al 2p3/2": {"r²SCAN": 71.62, "RPBE": 71.71, "PBEsol": 71.67}}, "clean_face's_work_function_eV": {"r²SCAN": 4.75, "RPBE": 4.58, "PBEsol": 4.8}, "work_function_with_the_species_in_r²SCAN_eV": 3.54}, "lines": [{"line": "N 1s", "atom": "N1", "which_is": "N in aniline, bonded to 2 H and C, and to Ru of the surface", "atoms_like_it_with_itself": 1, "bond_lengths_ang": {"H": [1.01, 1.01], "C": [1.43], "surface Ru": [2.25]}, "height_over_the_clean_face's_outermost_heavy_atom_ang": 2.2, "binding_energy_eV": {"r²SCAN": 400.44, "RPBE": 400.41, "PBEsol": 400.45}, "shifts": [{"from": "free aniline's N bonded to 2 H and C", "eV": {"r²SCAN": -0.1, "RPBE": -0.21, "PBEsol": -0.06}, "initial-state_part_in_r²SCAN_eV": 2.6, "final-state_part_in_r²SCAN_eV": -2.7}], "in_r²SCAN": {"bader_charge_without_and_with_the_hole_e": [-1.21, -1.28], "species'_gain_of_bader_electrons_with_the_hole": 0.63, "correction_for_the_hole's_images_already_included_eV": -0.01}}, {"line": "C 1s", "atom": "C2", "which_is": "C in aniline, bonded to H and 2 C, and to Ru of the surface", "atoms_like_it_with_itself": 4, "bond_lengths_ang": {"H": [1.08], "C": [1.44, 1.46], "surface Ru": [2.19]}, "height_over_the_clean_face's_outermost_heavy_atom_ang": 2.2, "binding_energy_eV": {"r²SCAN": 284.24, "RPBE": 284.27, "PBEsol": 284.37}, "shifts": [{"from": "free aniline's C bonded to H and 2 C (the one at 290.08 eV in r²SCAN, 1.39 and 1.39 Å from its heavy neighbours)", "eV": {"RPBE": -1.11, "PBEsol": -0.97}, "initial-state_part_in_r²SCAN_eV": 1.69, "final-state_part_in_r²SCAN_eV": -2.78}], "in_r²SCAN": {"bader_charge_without_and_with_the_hole_e": [-0.05, -1.18], "species'_gain_of_bader_electrons_with_the_hole": 0.86, "range_of_the_like_atoms'_initial-state_shifts_from_this_one_eV": [-0.12, 0.19], "correction_for_the_hole's_images_already_included_eV": -0.01}}, {"line": "C 1s", "atom": "C3", "which_is": "C in aniline, bonded to 2 C and N", "atoms_like_it_with_itself": 1, "bond_lengths_ang": {"C": [1.38, 1.45], "N": [1.43]}, "height_over_the_clean_face's_outermost_heavy_atom_ang": 2.2, "binding_energy_eV": {"r²SCAN": 285.33, "RPBE": 285.26, "PBEsol": 285.39}, "shifts": [{"from": "free aniline's C bonded to N and 2 C", "eV": {"r²SCAN": -1.26, "RPBE": -1.35, "PBEsol": -1.21}, "initial-state_part_in_r²SCAN_eV": 1.94, "final-state_part_in_r²SCAN_eV": -3.2}], "in_r²SCAN": {"bader_charge_without_and_with_the_hole_e": [0.14, -0.93], "species'_gain_of_bader_electrons_with_the_hole": 0.82, "correction_for_the_hole's_images_already_included_eV": 0.0}}, {"line": "C 1s", "atom": "C4", "which_is": "C in aniline, bonded to H and 2 C", "atoms_like_it_with_itself": 1, "bond_lengths_ang": {"H": [1.1], "C": [1.38, 1.46]}, "height_over_the_clean_face's_outermost_heavy_atom_ang": 2.1, "binding_energy_eV": {"r²SCAN": 284.34, "RPBE": 284.31, "PBEsol": 284.41}, "shifts": [{"from": "free aniline's C bonded to H and 2 C (the one at 289.86 eV in r²SCAN, 1.39 and 1.40 Å from its heavy neighbours)", "eV": {"r²SCAN": -0.77, "RPBE": -0.88, "PBEsol": -0.75}, "initial-state_part_in_r²SCAN_eV": 2.07, "final-state_part_in_r²SCAN_eV": -2.84}], "in_r²SCAN": {"bader_charge_without_and_with_the_hole_e": [-0.17, -1.32], "species'_gain_of_bader_electrons_with_the_hole": 0.74, "correction_for_the_hole's_images_already_included_eV": 0.0}}, {"line": "Ru 3d5/2", "atom": "Ru5", "which_is": "surface Ru bonded to 6 Al and 4 Ru, and to 2 C of the species", "atoms_like_it_with_itself": 2, "bond_lengths_ang": {"Al": [2.56, 2.58, 2.61, 2.62, 2.65, 2.7], "Ru": [2.96, 2.99, 3.08, 3.1], "species C": [2.19, 2.29]}, "height_over_the_clean_face's_outermost_heavy_atom_ang": 0.2, "binding_energy_eV": {"r²SCAN": 278.88, "RPBE": 278.91, "PBEsol": 278.89}, "shifts": [{"from": "the substrate's own line", "eV": {"r²SCAN": 0.21, "RPBE": 0.21, "PBEsol": 0.21}, "initial-state_part_in_r²SCAN_eV": 0.21, "final-state_part_in_r²SCAN_eV": 0.0}], "in_r²SCAN": {"bader_charge_without_and_with_the_hole_e": [-1.41, -1.33], "correction_for_the_hole's_images_already_included_eV": 0.0}}, {"line": "Ru 3d5/2", "atom": "Ru6", "which_is": "surface Ru bonded to 6 Al and 4 Ru, and to N of the species", "atoms_like_it_with_itself": 1, "bond_lengths_ang": {"Al": [2.54, 2.58, 2.61, 2.62, 2.62, 2.64], "Ru": [2.96, 2.99, 3.01, 3.04], "species N": [2.25]}, "height_over_the_clean_face's_outermost_heavy_atom_ang": 0.1, "binding_energy_eV": {"r²SCAN": 278.79, "RPBE": 278.82, "PBEsol": 278.81}, "shifts": [{"from": "the substrate's own line", "eV": {"r²SCAN": 0.12, "RPBE": 0.11, "PBEsol": 0.13}, "initial-state_part_in_r²SCAN_eV": 0.22, "final-state_part_in_r²SCAN_eV": -0.1}], "in_r²SCAN": {"bader_charge_without_and_with_the_hole_e": [-1.52, -1.4], "correction_for_the_hole's_images_already_included_eV": 0.0}}], "agreement_of_the_functionals": {"shifts_whose_sign_they_agree_on": 5, "shifts_whose_sign_they_disagree_on": 0, "other_shifts_within_0.1_eV_of_zero_in_one_or_more": 1, "their_mean_span": "0.10 eV, or 16% of the shifts' mean size"}, "clean_face's_top_atoms'_binding_energies_in_r²SCAN_eV": ["Ru bonded to 6 Al and 4 Ru, 0.0 Å deep: 278.53", "Ru bonded to 8 Al and 6 Ru, 2.1 Å deep: 278.81"], "structure": {"about": "In Å, with z along the outward normal. The atoms with lines are numbered, and the rest of the species and the slab's nearest atoms follow.", "cell_ang": [[11.907, 0.0, 0.0], [-5.954, 8.42, 0.0], [0.0, 0.0, 20.0]], "atoms": ["N1 0.00 0.00 0.00", "C2 -0.67 3.71 0.02", "C3 -0.71 1.24 0.02", "C4 -2.09 1.23 -0.07", "Ru5 -2.85 3.62 -2.05", "Ru6 0.18 -0.63 -2.15", "C 0.05 2.47 0.00", "C -2.13 3.71 0.02", "C -2.84 2.48 -0.07", "H -0.52 -0.75 0.44", "H 0.92 0.07 0.41", "H 1.05 2.44 0.43", "H -0.18 4.56 0.50", "H -2.62 4.55 0.49", "H -3.84 2.43 0.35", "H -2.63 0.28 0.05", "Ru 0.13 3.60 -2.01", "Al -1.36 1.49 -2.35", "Ru -2.83 -0.62 -2.19", "Al 1.64 -2.70 -2.24", "Al -1.34 -2.72 -2.23", "Al -4.33 1.52 -2.27", "Al 1.64 -0.61 -4.31", "Al -1.34 5.74 -2.27", "Al -1.34 -0.61 -4.29", "Al 1.65 1.53 -2.28", "Al -1.34 3.61 -4.23", "Al -4.31 3.62 -4.32", "Ru 3.14 -0.57 -2.23", "Ru -5.81 3.61 -2.25", "Ru 0.15 -2.70 -4.31", "Ru 0.15 1.50 -4.31", "Ru -2.83 5.71 -4.31", "Ru -2.84 1.51 -4.32", "Al -4.34 -2.70 -2.22", "Ru 3.12 3.62 -2.22"]}, "run_times": ["the ground state of a slab in VASP, in PBEsol and then RPBE and then r²SCAN (78 atoms): 679 s on 16 vCPUs (AMD EPYC).", "a core hole of a slab in VASP, in PBEsol and then RPBE and then r²SCAN, 6 runs (78 atoms): 830 to 1,190 s each on 16 vCPUs (AMD EPYC)."]}